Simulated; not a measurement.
{"step": "HCl* → Cl* + H*", "covered_by": "SiCl*, 6 in the cell, or 3.9 a nm²", "face": "NbSi₂(10-12)", "about": "Part of a network of reactions for the thermal atomic layer deposition of NbSi2 on itself. The slab was cut from the crystal at rev-vdW-DF2's lattice (a = 4.810, c = 6.607 Å), and is 7.6 Å thick, with its lowest 52% of atoms held and Si outermost. In rev-vdW-DF2 it had the lowest surface energy, by only 1 to 3%, of 24 endings of 6 low-index faces that aren't polar, each in its smallest cell, at chemical potentials midway between those of the film's equilibria with its two neighbouring solids. In rev-vdW-DF2's tests of this slab with Cl, CO and an adatom, a finer k-mesh than the energies' moved an energy of adsorption by up to 0.006 eV (0.5%), a wider cell (where the site was the same) by 0.01 eV (1.0%), and more held layers by 0.03 eV (2.5%), where the percentages are of those energies' mean size.", "method": "Plane-wave PAW DFT in our DFT code. rev-vdW-DF2 made the structures and vibrations, from starts that learned potentials proposed, and r²SCAN+rVV10, optB88-vdW and RPBE are single points on those structures. optB88-vdW is close kin to rev-vdW-DF2, so their agreement shows little. RPBE has no dispersion, so it binds large fragments too weakly, to the slab and to each other. A star marks what is adsorbed. Energies are electronic, with no zero-point energy unless they say so. PET-MAD ran with D3 dispersion. The slab is Nb27Si60, with its lowest 45 atoms held, in a cell of 1.53 nm² by 25 Å, with a dipole correction. Its k-mesh is 2×2 shifted for structures and 3×3 shifted for energies, which are extrapolated from a Gaussian smearing of 0.2 eV. Each energy had a search for lower electronic states. rev-vdW-DF2's also tested for a magnet, and the other methods have spin only where it found one. In a bond or a structure the slab's atoms are marked (s) and the layer's (l), and z is from the slab's highest atom under the layer alone. Atoms count as bonded within 1.22 times the sum of their covalent radii plus 0.1 Å, and hollows of different stacking aren't told apart. Wavenumbers are with the slab held still, so by the reduced mass the stretch of a bond to one of its atoms is too low, by up to about half where that atom is much the lighter. The layer is held still too, so the stretch of a heavy atom's bond to one of its light atoms can be several times too low. The layer's copies are spectators, and whatever the equation names is added to them. Every structure has that same count, which stay whole on the slab but are arranged anew, and its energy is taken against the layer alone, as its own search arranged it, which needn't be the lowest way. What is added can squeeze the spectators into the rest of a small cell, which can cost more than on a wide face at this coverage. Only a metal atom that is added, bare or in a complex, may bond to spectators, and not if one of its ligands is their like. Any other bond to one counts as another species, and so as another step. Whether such a layer would form, or last at a process's temperature, isn't tested here. Each reactant and product is at its lowest found, in a cell of its own with the whole layer.", "the_layer_alone_in_rev-vdW-DF2": {"copies_by_their_bonds": {"Si to 2 Nb and 2 Si": 6}}, "search": "The learned potential PET-MAD began 18 scans and 40 guesses with the bonds half made, tried tops in 112 further arrangements of the spectators, and refined the lowest. A further search put DFT's top on the clean face among the spectators. DFT tried only the lowest few paths, and a lower one may exist. Moves between sites, of the spectators too, are taken to be faster than the step.", "known_errors": ["Against 15 barriers of small molecules on Ru, Rh, Ir and NiAl, derived from measurements (three are those of functionals that match molecular beams, one of them RPBE), the mean absolute error was 0.41 eV (46% of the mean size) in rev-vdW-DF2, 0.50 (55%) in r²SCAN+rVV10, 0.35 (39%) in optB88-vdW and 0.16 (18%) in RPBE. On average rev-vdW-DF2 put the 7 from the gas 0.56 eV (77%) too low, the 5 splittings on the surface 0.29 eV (31%) too low and the 3 recombinations 0.28 eV (22%) too high. In rev-vdW-DF2, 29 differences between them of over 0.2 eV (0.87 on average) were 58% off, and 86% had the right sign. So rev-vdW-DF2 missed our pass mark (0.2 eV and 25%, with differences under 50% off and 85% right in sign). RPBE met it. Trends between faces are barely tested. No measured case had a halogen, a precursor or a large ligand, or was on Mo or a silicide.", "That check is of clean faces. Among spectators only two values were checked, water's binding among O on Ru and CO's barrier to burning among O on Rh (with 0.44 of a layer, against the measured 0.5), and the mean absolute error was 0.18 eV (20% of the mean size) in rev-vdW-DF2, 0.33 (37%) in r²SCAN+rVV10, 0.18 (21%) in optB88-vdW and 0.27 (30%) in RPBE. These are too few for a pass.", "A lower arrangement may exist. A fragment that is no step's reactant has seldom had such a start.", "Of 161 random states and tops on covered faces, a search twice as long from another seed found one lower by over 0.1 eV for 29 (18%), by 1.12 eV at most, and only a higher one for 25. It found one for 1 of the 2 that had none.", "In 14 random cases with no spin in the narrower cells, VASP's r²SCAN+rVV10 gave the saddles' heights over their two ends within 0.008 eV of this program's on average (1.0% of their mean size), and 0.04 eV at worst."], "outcome": "The top is a saddle that was converged on DFT's forces, with a negative curvature along its mode. DFT relaxations from its two sides gave the structures before and after it. Those could stop at 0.05 eV/Å, so either may be a shelf and no true minimum.", "top_above_the_reactants_eV": {"covered": {"rev-vdW-DF2": 0.25, "r²SCAN+rVV10": 0.25, "optB88-vdW": 0.3, "RPBE": 0.45, "range": "0.20 eV, 64% of their mean size (0.05 eV without RPBE)"}, "clean": {"rev-vdW-DF2": 0.05, "r²SCAN+rVV10": 0.02, "optB88-vdW": 0.08, "RPBE": 0.12}}, "top_above_the_free_molecule_eV": {"covered": {"rev-vdW-DF2": -0.03, "r²SCAN+rVV10": -0.04, "optB88-vdW": -0.04, "RPBE": 0.51, "range": "0.55 eV, 355% of their mean size (0.01 eV without RPBE)", "signs": "differ, but only by RPBE's"}, "clean": {"rev-vdW-DF2": -0.18, "r²SCAN+rVV10": -0.21, "optB88-vdW": -0.19, "RPBE": 0.14}}, "top_above_the_products_eV": {"covered": {"rev-vdW-DF2": 1.08, "r²SCAN+rVV10": 1.23, "optB88-vdW": 1.1, "RPBE": 1.03, "range": "0.20 eV, 18% of their mean size (0.15 eV without RPBE)"}, "clean": {"rev-vdW-DF2": 1.72, "r²SCAN+rVV10": 1.88, "optB88-vdW": 1.7, "RPBE": 1.48}}, "reaction_energy_eV": {"covered": {"rev-vdW-DF2": -0.83, "r²SCAN+rVV10": -0.98, "optB88-vdW": -0.8, "RPBE": -0.59, "range": "0.39 eV, 49% of their mean size (0.18 eV without RPBE)", "signs": "agree"}, "clean": {"rev-vdW-DF2": -1.67, "r²SCAN+rVV10": -1.86, "optB88-vdW": -1.62, "RPBE": -1.36}}, "rise_of_the_top_from_the_clean_face_eV": {"rev-vdW-DF2": 0.15, "r²SCAN+rVV10": 0.17, "optB88-vdW": 0.15, "RPBE": 0.38, "range": "0.23 eV, 108% of their mean size (0.02 eV without RPBE)", "signs": "agree"}, "rates": {"about": "By transition-state theory, at kT/h over the highest in free energy of the top and the two sides, with no tunnelling, diffusion or count of equivalent paths. Where two fragments meet, a constant is per site, and is to be multiplied by both coverages. The adsorbate's atoms vibrate harmonically on a rigid slab, with imaginary modes and those under 50 cm⁻¹ raised to that, which understates the entropy of what is loosely bound. They leave out the layer's own vibrations and the entropy of its arrangements.", "°C": [200, 300, 400], "forward": {"rev-vdW-DF2_zero_point_change_to_the_top_eV": -0.1, "rev-vdW-DF2_prefactor_over_the_top_at_300_°C_per_s": "3.8e+11", "log10_rate_constant_per_s": {"rev-vdW-DF2": [10.0, 10.3, 10.5], "r²SCAN+rVV10": [10.0, 10.3, 10.5], "optB88-vdW": [9.5, 9.9, 10.1], "RPBE": [8.0, 8.6, 9.0], "range": [2.0, 1.7, 1.5], "range_without_RPBE": [0.5, 0.4, 0.4]}}, "backward": {"rev-vdW-DF2_zero_point_change_to_the_top_eV": -0.1, "rev-vdW-DF2_prefactor_over_the_top_at_300_°C_per_s": "1.5e+13", "log10_rate_constant_per_s": {"rev-vdW-DF2": [2.6, 4.5, 5.9], "r²SCAN+rVV10": [1.0, 3.2, 4.7], "optB88-vdW": [2.4, 4.4, 5.7], "RPBE": [3.1, 4.9, 6.2], "range": [2.1, 1.7, 1.5], "range_without_RPBE": [1.6, 1.3, 1.2]}}, "from_the_gas": {"about": "Of an ideal gas that is trapped at every collision, and then either leaves or takes this step, on 15 sites a nm². It assumes a free way to where the path begins, which may be a ready hole in the layer, so the real chance may be orders of magnitude lower.", "collisions_per_site_and_s_at_10_Pa": [13000.0, 12000.0, 11000.0], "log10_chance_per_collision_if_the_way_in_is_free": {"rev-vdW-DF2": [-1.4, -1.5, -1.6], "r²SCAN+rVV10": [-1.4, -1.5, -1.5], "optB88-vdW": [-1.3, -1.5, -1.5], "RPBE": [-7.2, -6.3, -5.6], "range": [5.9, 4.8, 4.1], "range_without_RPBE": [0.1, 0.0, 0.1]}}}, "in_rev-vdW-DF2": {"apart": {"HCl*": "it lies clear of the slab", "Cl*": "Cl to 1 Nb and 1 Si", "H*": "H to 1 Nb and 1 Si"}, "along_the_path": {"before": {"eV_against_the_top_on_the_structures_mesh": -0.27, "parting_Cl1–H2_Å": 1.31, "bonded": "it lies clear of the slab"}, "top": {"eV_against_the_top_on_the_structures_mesh": 0.0, "parting_Cl1–H2_Å": 1.56, "bonded": "Cl to 1 Si"}, "after": {"eV_against_the_top_on_the_structures_mesh": -0.84, "parting_Cl1–H2_Å": 2.81, "bonded": "Cl to 1 Si; H to 1 Nb and 1 Si"}}, "at_the_top": {"bonds_to_the_slab_Å": {"Cl1–Si(s)": [2.61]}, "own_bonds_Å": {"Cl1–H2": 1.56}, "bader_charge_e": -0.31, "bader_charges_e": {"Cl1": -0.43, "H2": 0.13}, "work_function_eV": {"the_layer_alone": 5.31, "with_it": 5.34}, "wavenumbers_cm-1": "723i 87 115 245 600 690", "to_the_nearest_spectators_Å": ["Cl1–Si(l) 3.74", "Cl1–Si(l) 3.89", "Cl1–Cl(l) 4.69"], "structure_Å": "Cl1 0.00 0.00 2.14; H2 -0.07 -1.23 1.18; Si(s) -0.55 1.46 0.04; Si(l) -3.53 0.07 0.91; Si(l) -0.16 3.69 0.91; Cl(l) 3.07 -3.53 2.47"}}, "notes": ["On the clean face, the saddle's mode hardly changes the reacting Cl–H distance, so it's mainly another motion, such as a turn, a slide or an approach to the slab."], "run_times": ["a search for a fragment's layers with the learned potential PET-MAD (127 atoms): 4,505 s on 16 vCPUs (AMD EPYC).", "anneals by molecular dynamics, and relaxations with a learned potential, and not DFT (99 atoms): 63 s on one shared H100.", "relaxations with a learned potential, and not DFT (99 atoms): 1 s on one shared H100.", "rev-vdW-DF2 relaxation of a slab in our DFT code, 2 runs (99 atoms): 66 to 82 s each on 16 vCPUs (AMD EPYC).", "rev-vdW-DF2 single point on a slab in our DFT code, with a search for lower electronic states, 3 runs (99 to 101 atoms): 71 to 324 s each on 16 vCPUs (AMD EPYC, Intel Xeon).", "a search for a fragment's poses with the learned potential PET-MAD (89 atoms): 146 s on 16 vCPUs (AMD EPYC).", "a search for a step's saddles with the learned potential PET-MAD, 3 runs (89 to 101 atoms): 796 to 1,742 s each on 16 vCPUs (AMD EPYC, Intel Xeon).", "a search for a fragment's poses among spectators with the learned potential PET-MAD (101 atoms): 331 s on 16 vCPUs (AMD EPYC).", "rev-vdW-DF2 search for a saddle and its ends in our DFT code, with the learned potential PET-MAD choosing the steps, 3 runs (101 atoms): 159 to 1,434 s each on 16 vCPUs (AMD EPYC, Intel Xeon).", "r²SCAN+rVV10 single point on a slab in our DFT code, with a search for lower electronic states, 2 runs (99 to 101 atoms): 163 to 248 s each on 16 vCPUs (AMD EPYC, Intel Xeon).", "optB88-vdW single point on a slab in our DFT code, with a search for lower electronic states, 2 runs (99 to 101 atoms): 68 to 135 s each on 16 vCPUs (AMD EPYC, Intel Xeon).", "RPBE single point on a slab in our DFT code, with a search for lower electronic states, 2 runs (99 to 101 atoms): 49 to 81 s each on 16 vCPUs (AMD EPYC, Intel Xeon).", "rev-vdW-DF2 force constants of an adsorbate by finite differences in our DFT code (101 atoms): 235 s on 16 vCPUs (AMD EPYC)."]}